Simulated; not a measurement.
{"formula": "Y3CoNi2", "space_group": "Pnma", "property": "magnetic ground state among collinear orders", "method": {"name": "r²SCAN", "program": "dft", "known_error": "On metals of V to Ni other than oxides and halides in our tests, it told rightly whether a magnet has a net moment or is an antiferromagnet in 82 of 96, made strong magnets' net moments 14% too large on average, and gave moments to 13 of 22 that have no magnetic order. Its competing phases and elements may have used any of our builds. Put on one zero, their energies agreed within 0.13 meV per atom in nine of ten, but about one magnetic run in fifty ended in another state."}, "notes": ["The moments are spins alone, and a site's is that within a sphere whose radius is about 0.4 of its atom's shortest bond.", "A label such as Y1 counts that element's sites, in the structure's order.", "r²SCAN puts the magnetic metals Cr, Fe and Co too low in energy beside many of their compounds, so one that has been made can seem unstable, most of all where that element is among its competing phases.", "Plain r²SCAN's moments in the antiferromagnetic metals that we tested were about right where the measured ones are large, but 1 to 2 μB too high where those are about 2 μB or less. Plain r²SCAN also gives moments, small or large, to many metals that have no magnetic order."], "caution": "Some of these results are doubtful; see the notes after them.", "values": {"magnetic_order": "antiferromagnetic", "kind_of_order_is_decided_in_this_method": true, "net_moment_μB_per_formula_unit": 0.0, "site_moments_μB": {"Y1": [0.05, -0.05], "Y2": [0.09, -0.09], "Co": [1.21, -1.21], "Ni1": [0.05, -0.05], "Ni2": [0.28, -0.28]}, "list_of_orders": [{"order": "the ground state's order (spins opposed in none of the Co–Co pairs at 3.86 Å, all at 4.54 Å and none at 6.20 Å)", "energy_meV_per_magnetic_atom": -11.7}, {"order": "spins opposed in none of the Co–Co pairs at 3.86 Å, half at 4.54 Å and half at 6.20 Å", "energy_meV_per_magnetic_atom": -5.0}, {"order": "spins opposed in none of the Co–Co pairs at 3.86 Å, all at 4.54 Å and half at 6.20 Å", "energy_meV_per_magnetic_atom": -2.8}, {"order": "parallel spins", "energy_meV_per_magnetic_atom": 0}, {"order": "spins opposed in all of the Co–Co pairs at 3.86 Å, half at 4.54 Å and all at 6.20 Å (0.9 μB on Co)", "energy_meV_per_magnetic_atom": 34}]}, "structure": {"cell": {"a": 11.222, "b": 3.812, "c": 11.576}, "sites": [["Y", "4c", 0.0606, 0.25, 0.1215], ["Y", "4c", 0.2076, 0.25, 0.8061], ["Y", "4c", 0.3777, 0.25, 0.0554], ["Co", "4c", 0.1193, 0.25, 0.366], ["Ni", "4c", 0.307, 0.25, 0.4856], ["Ni", "4c", 0.4763, 0.25, 0.8107]], "relaxed_in": "r²SCAN", "starting_structure": "a calculated one from the Alexandria database"}, "ground_state": {"method": "r²SCAN", "program": "dft", "energy_above_hull_meV_per_atom": 65}, "notes_on_the_results": {"notes": ["By their coarse meshes of k-points, the list's energies can be several meV off.", "Spins are parallel out to 3.81 Å, and opposed in all of the Co–Co pairs at 4.52 Å and in none at 6.22 Å. The spins form alternating (100) layers, 2.7 to 2.9 Å apart.", "This is the lowest state found from 11 collinear starts. The list's distances and energies, per Co, are from rougher runs with fewer k-points, on the structure relaxed from parallel spins. With the two compared states relaxed and with the full k-points, this state lies 19.7 meV per Co below parallel spins. The list leaves out further states, from +0.5 up."]}}